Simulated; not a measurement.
{"formula": "Sr2UO5", "space_group": "P2_1/c", "property": "refractive index and optical absorption", "method": {"name": "r²SCAN with spin–orbit coupling, by independent particles, with the shift that would give HSE06's gap without the coupling, and without excitons, local fields or phonons", "program": "dft", "known_error": "In our tests it missed 15 measured gaps of compounds of Tl, Pb or Bi by 0.4 eV on average, mostly too low, and eight refractive indices were 4% too high."}, "notes": ["Each transition is smeared by 0.1 eV, which limits how well an onset is placed.", "The remaining notes are on the crystal's structure and ground state.", "Where empty 5f levels set the gap, that in r²SCAN can be far narrower than a hybrid functional's, and we haven't tested it against measurement.", "With spin–orbit coupling a gap in r²SCAN is usually too narrow, so it needn't be nearer the real one than the gap without."], "caution": "Some of these results are doubtful; see the notes after them.", "structure": {"cell": {"a": 8.1, "b": 5.678, "c": 11.928, "beta": 108.52}, "sites": [["Sr", "4e", 0.1566, 0.0689, 0.3186], ["Sr", "4e", 0.339, -0.0011, 0.6377], ["U", "2a", 0, 0, 0], ["U", "2b", 0.5, 0, 0], ["O", "4e", 0.0184, 0.2401, 0.6207], ["O", "4e", 0.1081, 0.7086, 0.642], ["O", "4e", 0.2507, 0.1538, 0.9986], ["O", "4e", 0.3948, 0.7019, 0.9262], ["O", "4e", 0.4449, 0.1703, 0.8349]], "relaxed_in": "r²SCAN", "starting_structure": "a calculated one from the Materials Project"}, "values": {"refractive_index_at_long_wavelengths": 1.91, "electronic_permittivity": 3.64, "refractive_index_at_589_nm": 1.95, "refractive_index_at_589_nm_by_polarisation": {"at 7° from a": 1.89, "along b": 1.97, "nearly perpendicular to the ab plane": 1.98}, "birefringence_at_long_wavelengths": 0.084, "birefringence_at_589_nm": 0.085, "abbe_number": 32, "onset_of_direct_absorption_at_1_per_μm_eV": 3.91, "onset_above_band_gap_eV": 0.15, "onset_of_direct_absorption_at_10_per_μm_eV": 5.05, "direct_absorption_at_589_nm_per_μm": 0, "efficiency_of_an_ideal_solar_cell_0.5_μm_thick_by_direct_absorption_percent": 0.2}, "ground_state": {"method": "r²SCAN", "program": "dft", "energy_above_hull_meV_per_atom": 0, "magnetic_order": "none"}, "notes_on_the_results": {"notes": ["Every transition is moved up by 1.65 eV, which without the coupling would make the least direct gap 4.11 eV, as in HSE06. The coupling narrows r²SCAN's least direct gap by 0.35 eV, to 2.11 eV, which the shift makes 3.76 eV. It narrows r²SCAN's band gap by 0.33 eV, and the same change turns the 4.09 eV in HSE06 into 3.76 eV.", "Some polarisation reaches 1 per μm at 3.88 eV, and at 4.32 eV all of them do, a spread of 0.44 eV. The first polarisation lies along b and the last along b, 0° apart. In between, the strongest absorption falls back to 0.95 per μm, at 4.16 eV.", "Up to 11 eV, the mean ε₂, smoothed, has peaks of 2.2 at 5.8 eV, 4.1 at 8.3 eV and 3.9 at 10.1 eV.", "Without the coupling, by the same functional and shift, absorption would reach 1 per μm at 4.56 eV, which is 0.47 eV above its band gap of 4.09 eV; the index at 589 nm would be 1.95; the Abbe number would be 32.7; a film's efficiency would be 0.0%.", "With an empty 5f shell, the real absorption can begin far under HSE06's gap. UO₃'s begins about 1 eV under it (Wei et al., Chem. Sci. 16, 6744, 2025), and uranyl salts absorb from 2.5 eV (Skrodzki et al., Sci. Rep. 8, 11629, 2018), though our HSE06 gives UO₂F₂ a gap of 5.0 eV. r²SCAN misplaces the f levels of uranium, so the transitions from or to them are unreliable."]}, "run_times": {"this_property": ["r²SCAN single point (32 atoms, 18 k-points): 44 s on 4 vCPUs (AMD EPYC).", "HSE06 single point with band energies (32 atoms, 18 k-points, bands at 8 k-points): 7.0 min on 16 vCPUs (AMD EPYC).", "r²SCAN+SOC single point with band energies (32 atoms, 18 k-points, with a search for the band edges over many further k-points): 30 min on 16 vCPUs (AMD EPYC).", "r²SCAN+SOC single point with independent-particle optics (32 atoms, 50 k-points, 400-point k-mesh for the optics, 388 empty bands): 1.7 h on 32 vCPUs (AMD EPYC).", "r²SCAN single point with independent-particle optics, 2 runs (32 atoms, 194 empty bands): 7.2 min (36 k-points) and 7.8 min (50 k-points, 400-point k-mesh for the optics) on 16 vCPUs (AMD EPYC).", "Together these used 67 vCPU-hours."]}}